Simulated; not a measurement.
{"formula": "Cu2ZnGeS4", "space_group": "Pmn2_1", "property": "point defect", "of": {"defect": "S vacancy", "site": ["S", "4b", 0.2441, 0.8379, 0.8686]}, "method": {"name": "HSE06 supercell at one k-point, with the atoms held where r²SCAN left them after a search in PBEsol, and corrected for its size", "program": "VASP 6.6.1, with our DFT code for the band gap and the permittivities, and pydefect 0.10.1 for the correction", "known_error": "Seven anion vacancies' levels were 0.5 eV from measured ones on average."}, "notes": ["VASP then ran HSE06 on one of the defect's structures and on the perfect cell, with the atoms held. Those are the states that were stable in r²SCAN or might become so, and the hybrid hasn't tested any other charge. The valence-band top is the perfect cell's highest level, moved by r²SCAN's step from its k-point to the true top, and the gap of 1.8 eV is HSE06's by our DFT code.", "The remaining notes are on the crystal's structure and ground state.", "A real form can lie above another if it is made at high pressure or temperature. DFT can also misrank two forms, as r²SCAN puts rutile above anatase, and hcp Co above bcc.", "r²SCAN puts Cu's and Ag's filled d levels too high, so such a compound's gap is typically 0.6 to 1.1 eV too narrow, and can close."], "caution": "Some of these results are doubtful; see the notes after them.", "values": {"host_band_gap_eV": 1.77, "stable_charges": [0], "further_charges_may_be_stable": true, "transition_levels": []}, "structure": {"cell": {"a": 7.414, "b": 6.482, "c": 6.17}, "sites": [["Cu", "4b", 0.2492, 0.17, 0], ["Zn", "2a", 0, 0.3437, 0.4924], ["Ge", "2a", 0, 0.6672, 0.9924], ["S", "2a", 0, 0.341, 0.8723], ["S", "2a", 0, 0.678, 0.3571], ["S", "4b", 0.2441, 0.8379, 0.8686]], "relaxed_in": "r²SCAN", "starting_structure": "a calculated one from the Materials Project"}, "ground_state": {"method": "r²SCAN", "program": "our DFT code", "energy_above_hull_meV_per_atom": 6, "magnetic_order": "none"}, "notes_on_the_results": {"notes": ["Charges from +2 to 0 were calculated, in a supercell of 64 atoms whose images lie 11.6 Å apart. There, at one mean-value k-point, away from Γ, VASP relaxed eight defect structures with PBEsol, and then, with r²SCAN, the best at each charge that the defect held. A relaxation stops, often at its first step in the second functional, once it is predicted to gain under 4 meV more in the first or 8 meV in the second, and that gain is counted. One that runs out of steps may have up to 50 meV left. The size correction (after Kumagai and Oba) uses a static permittivity of 9.3 to 10.2 by axis. Of three sites it is on the one that is lowest at a charge of +2, by 0.13 and 0.19 eV in PBEsol. Its other charges were started only there, and on another site its levels may differ.", "The defect seems to be neutral at every Fermi level, with no level found in the gap. No positive state was found to be stable in the gap. No negative state was found to be stable in the gap.", "Counting from the valence-band top, the study from r²SCAN's energies, in the same gap, has no level in the gap.", "At a charge of 0, its nearest Ge (at first 2.25 Å away) moves about 0.5 Å inwards, its 2 nearest Cu (at first 2.28 to 2.30 Å away) move about 0.5 Å outwards, and its nearest Zn (at first 2.36 Å away) moves about 0.55 Å outwards.", "No run was made at a negative charge, since the search stops where PBEsol shows no level of the defect's own for more electrons, so such a state isn't ruled out.", "The study in r²SCAN has these doubts, which the hybrid hasn't tested. A separate search, for the crystal's doping limits, found this defect lower, with a formation energy at the valence-band top of 3.29 eV at a charge of −1 and 4.98 eV at −2, though perhaps on another site. So a stable charge or a level may be missing or wrong here.", "The remaining notes are on the crystal's structure and ground state.", "The crystal lies 6 meV per atom above another structure of this formula, one from our own calculations in space group I-4."]}, "run_times": {"this_property": ["Our DFT code, r²SCAN single point (16 atoms, 36 k-points): 16 s on 4 vCPUs (AMD EPYC).", "Our DFT code, HSE06 single point with band energies (16 atoms, 54 k-points, bands at 1 k-point): 2.0 min on 16 vCPUs (AMD EPYC).", "Our DFT code, r²SCAN single point with band energies (16 atoms, 64 k-points, bands at 4 k-points): 22 s on 4 vCPUs (AMD EPYC).", "Our DFT code, r²SCAN DFPT Γ-point phonons, permittivity and Born charges with their ground state (16 atoms, 96 k-points, 294-point k-mesh for the density and further k-points of its own for the field's response): 3.4 min on 16 vCPUs (AMD EPYC).", "pydefect, finite-size charge corrections, 5 runs: 1 to 4 s each on 4 vCPUs (AMD EPYC), summing to 11 s.", "Its runs, timed or not, include those on the perfect crystal, and the semilocal search for the defect's structures."]}}